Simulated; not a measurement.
{"formula": "ScCo2SiC", "space_group": "Cmcm", "property": "orbital make-up of the electronic states", "method": {"name": "r²SCAN, with Löwdin's projections of the states", "program": "our DFT code", "known_error": "In our tests on 61 crystals, our DFT code and VASP agreed within 0.05 eV on a centre and 1 point on a share nine times in ten, but another choice of orbitals often changes a share by 10 to 60% of itself, and typically moves a centre by 0.1 eV, or by 0.3 for an early metal's d and 0.7 for a metal's p."}, "notes": ["Our DFT code projects the states on free atoms' orbitals, made orthogonal by Löwdin's method, and our own script averages over energy, so counts and shares are approximate.", "A shell's centre is the mean energy of the middle 80% of its filled states, over all its element's atoms, and its marks are the means around their 10% and 90% points. Its count includes its share of the bonds, so a formally empty shell has one too.", "Energies are from the Fermi level, and states are counted down to −12 eV, or −17 for Sc 3d, Si 3p and C 2p. A shell may have gaps between its marks, so its centre is a mean and needn't be a level. Weight in a distant band can pull a mark far out, and the centre too.", "Densities of states are of both spins, and are converged to about 5%, except beside narrow peaks and in dips. Those at the Fermi level are averaged over about 0.1 eV, so beside a steep edge they take in its tail.", "The rest of the states lies in shells that aren't named, such as most elements' outer s, or in no orbital, as between the atoms. Most metals' empty p shells aren't projected on, so their neighbours' counts and shares take in part of that weight.", "The d shell of Sc is wide enough to take in part of the neighbours' states, so its weight in the filled states and at the Fermi level can be too high."], "values": {"filled_shells": {"Sc 3d": {"electrons_per_atom": 1.9, "centre_eV": -3.04, "lower_mark_eV": null, "upper_mark_eV": -0.6}, "Co 3d": {"electrons_per_atom": 7.9, "centre_eV": -2.56, "lower_mark_eV": -4.9, "upper_mark_eV": -0.9}, "Si 3p": {"electrons_per_atom": 3.0, "centre_eV": -4.13, "lower_mark_eV": -6.2, "upper_mark_eV": -1.7}, "C 2p": {"electrons_per_atom": 3.3, "centre_eV": -4.54, "lower_mark_eV": -5.9, "upper_mark_eV": -2.0}}, "states_at_the_fermi_level_per_eV_per_atom": 0.3, "mean_states_per_eV_per_atom_in_ranges_from_the_fermi_level": {"−1.5 to 0 eV": 0.72, "−0.3 to 0 eV": 0.33, "0 to 0.3 eV": 0.31, "0 to 1.5 eV": 0.53}, "shares_at_the_fermi_level_percent": {"Co 3d": 60, "Sc 3d": 17, "C 2p": 10, "Si 3p": 8, "the rest": 6}, "states_at_the_fermi_level_per_eV_per_atom_of_its_element": {"Sc 3d": 0.25, "Co 3d": 0.44, "Si 3p": 0.11, "C 2p": 0.15}}, "structure": {"cell": {"a": 3.529, "b": 10.294, "c": 6.536}, "sites": [["Sc", "4c", 0, 0.4547, 0.25], ["Co", "8f", 0, 0.1632, 0.055], ["Si", "4c", 0, 0.7314, 0.25], ["C", "4a", 0, 0, 0]], "relaxed_in": "r²SCAN", "starting_structure": "a calculated one, made by putting other elements into a structure from the Materials Project or the Crystallography Open Database and relaxing it with the learned potential PET-OMat"}, "ground_state": {"method": "r²SCAN", "program": "our DFT code", "energy_above_hull_meV_per_atom": 0, "magnetic_order": "none"}, "notes_on_the_results": {"notes": ["Part of Sc 3d lies far down, among the s bands, which pull its lower mark down to −8.6 eV, so that isn't given as a value.", "Within 1.5 eV of the Fermi level the density of states, per eV and atom and averaged over about 0.1 eV, is highest (1.50) at −1.15 eV. It stays above half of that from −2.23 to −0.93 eV, which reaches beyond those 1.5 eV. Within 1.5 eV of the Fermi level it is lowest (0.28) at +0.10 eV."]}, "run_times": {"this_property": ["Our DFT code, r²SCAN single point with density of states (10 atoms, 726 k-points, 4,000-point k-mesh for the density of states): 40 s on 16 vCPUs (AMD EPYC)."]}}